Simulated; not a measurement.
{"formula": "CuAuGa2Se4", "space_group": "I-4", "property": "Raman spectrum", "method": {"name": "harmonic modes at Γ, from force constants, Born charges and Raman tensors by perturbation theory in r²SCAN, with Placzek's formula for a powder's areas at 532 nm and 300 K, off resonance", "program": "The DFT code, with our own scripts for the modes, their symmetries and their areas", "known_error": "In our tests on 40 insulators, half of 110 measured Raman lines were met within 1.4%, and nine in ten within 7%."}, "notes": ["Strongest means of largest area. Widths aren't calculated, and a narrow line may stand taller.", "Only a few kinds of bond are examined in naming a mode's motion, so it may also stretch others.", "Copper's filled 3d levels lie too high in r²SCAN, which often makes the gap far too narrow, so the electrons' response may be several times too large.", "Stability away from Γ wasn't calculated.", "The values leave out spin–orbit coupling.", "The remaining notes are on the crystal's structure and ground state.", "The ground state's two gaps alone don't show whether spin–orbit coupling has inverted the bands.", "r²SCAN puts Cu's and Ag's filled d levels too high, so such a compound's gap is typically 0.6 to 1.1 eV too narrow, and can close."], "caution": "Some of these results are doubtful; see the notes after them.", "values": {"lines_allowed_by_symmetry": 15, "strongest_line_cm-1": null, "strongest_line_percent_of_area": null, "strongest_line_efficiency_1e-9_per_cm_per_sr": null, "total_efficiency_1e-9_per_cm_per_sr": null, "lines": [{"frequency_cm-1": 18, "symmetry": "E", "area_percent_of_strongest": null, "kinetic_energy_and_motion": "Au 54%, Se 24%"}, {"frequency_cm-1": 34, "symmetry": "B", "area_percent_of_strongest": null, "kinetic_energy_and_motion": "Au 62%, Se 19%, Ga 19%"}, {"frequency_cm-1": 80, "symmetry": "B", "area_percent_of_strongest": null, "kinetic_energy_and_motion": "Cu 51%, Se 25%, Ga 23%"}, {"frequency_cm-1": 86, "symmetry": "E", "area_percent_of_strongest": null, "kinetic_energy_and_motion": "Ga 38%, Se 35%, Cu 24%"}, {"frequency_cm-1": 129, "symmetry": "E", "area_percent_of_strongest": null, "kinetic_energy_and_motion": "Se 43%, Cu 22%, Ga 22%"}, {"frequency_cm-1": 152, "symmetry": "B", "area_percent_of_strongest": null, "kinetic_energy_and_motion": "Se 62%, Ga 28%"}, {"frequency_cm-1": 171, "symmetry": "B", "area_percent_of_strongest": null, "kinetic_energy_and_motion": "Se 48%, Cu 38%; stretches Cu–Se"}, {"frequency_cm-1": 175, "symmetry": "E", "area_percent_of_strongest": null, "kinetic_energy_and_motion": "Se 61%, Cu 31%; stretches Cu–Se"}, {"frequency_cm-1": 175, "symmetry": "A", "area_percent_of_strongest": null, "kinetic_energy_and_motion": "Se 100%"}, {"frequency_cm-1": 180, "symmetry": "A", "area_percent_of_strongest": null, "kinetic_energy_and_motion": "Se 100%"}, {"frequency_cm-1": 198, "symmetry": "A", "area_percent_of_strongest": null, "kinetic_energy_and_motion": "Se 100%; stretches Ga–Se"}, {"frequency_cm-1": 226, "symmetry": "B", "area_percent_of_strongest": null, "kinetic_energy_and_motion": "Se 52%, Ga 48%; stretches Ga–Se"}, {"frequency_cm-1": 232, "symmetry": "E", "area_percent_of_strongest": null, "kinetic_energy_and_motion": "Ga 56%, Se 44%; stretches Ga–Se"}, {"frequency_cm-1": 235, "symmetry": "E", "area_percent_of_strongest": null, "kinetic_energy_and_motion": "Ga 51%, Se 49%; stretches Ga–Se"}, {"frequency_cm-1": 249, "symmetry": "B", "area_percent_of_strongest": null, "kinetic_energy_and_motion": "Ga 50%, Se 50%; stretches Ga–Se"}], "optical_modes_by_where_symmetry_allows_them": {"Raman": "3A", "Raman and infrared": "6B + 6E"}, "mean_electronic_permittivity": null}, "structure": {"cell": {"a": 5.749, "c": 11.203}, "sites": [["Cu", "2a", 0, 0, 0], ["Au", "2c", 0, 0.5, 0.25], ["Ga", "2b", 0, 0, 0.5], ["Ga", "2d", 0, 0.5, 0.75], ["Se", "8g", 0.2363, 0.2606, 0.8811]], "relaxed_in": "r²SCAN", "starting_structure": "a calculated one from the Open Quantum Materials Database"}, "ground_state": {"method": "r²SCAN", "program": "dft", "energy_above_hull_meV_per_atom": 50, "magnetic_order": "none"}, "notes_on_the_results": {"notes": ["In r²SCAN the crystal has almost no gap, so any laser would be in resonance.", "In r²SCAN the least direct gap is only 0.16 eV, under our limit of 0.3 eV, below which the response to a field may not be converged.", "In r²SCAN the least direct gap is only 0.16 eV, under our limit of 0.7 eV, below which a response of third order depends strongly on the gap, and may not be converged. So the lines' areas, the permittivity and any longitudinal frequency are unsettled, and nothing that rests on them counts as a value.", "Its lines under 50 cm⁻¹ aren't counted among the strongest, in the shares or in the efficiencies. They lie close to the laser's own line, and their areas go nearly as the inverse square of an unsure frequency. As calculated, and in percent of the strongest line above 50 cm⁻¹, those areas are 77 at 18 and 44 at 34 cm⁻¹.", "By the unsettled areas, the line of largest area above 50 cm⁻¹, at 180 cm⁻¹ and of symmetry A, has an efficiency of 88976 × 10⁻⁹ per cm and steradian, and 54% of the area of all the transverse lines above 50 cm⁻¹. Together, they have 166186 × 10⁻⁹ per cm and steradian.", "In the vibration at 180 cm⁻¹, with the largest move of an atom taken as 0.1 Å, the first-order changes of length include +0.04 Å for Ga–Se (2.43 to 2.44 Å long) and −0.10 Å for Au–Se (2.59 Å long).", "With a least direct gap of only 0.16 eV in r²SCAN, the Raman strengths are rough, and in our test a gap of 1.2 eV gave ZnO the wrong strongest line. They grow fast as a gap narrows, so any error in the gap shows in them, and a laser of 2.33 eV that is near the real gap, or above it, gives other strengths, by resonance.", "The lowest frequency is too near zero to tell whether the crystal would distort, since for such a vibration a real one under 20 cm⁻¹ can't be told from an imaginary one.", "Polar modes are given at their transverse frequencies, with only the Raman area that is scattered within about 15 cm⁻¹ of those. Their longitudinal and oblique waves scatter at other frequencies, up to 261 cm⁻¹, and are left out of the lines, the total and the shares."]}, "run_times": {"this_property": ["r²SCAN DFPT Γ-point phonons with their ground state, 2 runs (8 atoms): 26 s (200 k-points) and 3.6 min (864 k-points) on 16 vCPUs.", "r²SCAN DFPT Γ-point phonons, permittivity and Born charges with their ground state (8 atoms, 200 k-points, 10×10×10 k-mesh for the density and further k-points of its own for the field's response): 2.2 min on 16 vCPUs (AMD EPYC).", "r²SCAN DFPT Raman tensors and χ⁽²⁾ with their ground state (8 atoms, 4×4×4 k-mesh, 8×8×8 k-mesh for the density and further k-points of its own for the field's response): 28 min on 16 vCPUs (Intel Xeon).", "Together these used 9.2 vCPU-hours."]}}